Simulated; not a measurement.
{"series": "Guests put into the same voids of amorphous Ta₅₀Si₂₀N₃₀, in which only the guest changes", "guest": "Ge", "host": "amorphous Ta₅₀Si₂₀N₃₀", "what": "One extra Ge atom, put in turn into each cell's roomiest void and the roomiest that lies 4.5 Å or more from that, and the lowest way that was found out of the place in which it comes to rest. That can be the site of a host atom, which it has pushed away. These are single hops, often uphill or with neighbours moving too, and not a path across the film.", "method": "Plane-wave PAW DFT in our DFT code, in neutral cells at the host's own lattice, with a Gaussian smearing of 0.1 eV and no vibrational terms. r²SCAN relaxed the atoms to about 0.025 eV/Å, and ran climbing-image elastic bands to 0.06, at the one k-point (¼, ¼, ¼) and without the program's default test that a top has only one unstable direction. Its energies are single points with a search for lower electronic states, on a shifted 2×2×2 mesh, with a smooth cutoff centred on 510 eV, and are extrapolated to no smearing. PBEsol and RPBE have the same structures, scaled to the host's volume in that functional, with no relaxation or search of their own, so a very low barrier can come out negative. They start from r²SCAN's state, or for a foreign guest from V to Ni afresh, with a moment on it.", "search": "The learned potential PET-MAD-S 1.6 let the guest fall, up to six times, to any lower state that it found within 2 Å or behind a barrier under 0.3 eV. It then pulled it in up to 16 directions until it rested in a well 2 Å or more away, and relaxed up to six of those paths. r²SCAN ran up to four of the lowest. From r²SCAN's start, another learned potential then made bands to up to 32 points around the guest, and r²SCAN ran up to three of the lowest. Where r²SCAN met a lower start, both searches proposed again from there, for up to six rounds in all. r²SCAN's lowest band from the last start that moves the guest 1.8 Å or more is given, with any that ends in a well preferred.", "definitions": "The solution energy is the cell's with the guest, less the host's and that of an atom of the guest's element. Where the host relaxed to a lower state once the guest was taken out, that state is the reference (host_settled_by_eV). The barrier is the path's top over its start, and the top over the element is the sum of those two. Any settling of the glass along the path counts in its top and end. An element's reference is its crystal, relaxed in each functional: diamond-type Ge. A rate is (kT/h) exp(−barrier/kT), with that prefactor assumed, for a guest that is already at the start. It ignores the hop back, and so is no rate of diffusion. Neighbours lie within 0.45 Å of the sum of the two covalent radii. Charges and volumes are Bader's, and are null where the program warned of unstable basins at or beside the guest, and for Be, whose charges proved erratic. Moments are Hirshfeld's, and in a host that is otherwise no magnet a small one on the cell alone may be an artefact. atoms_near lists those within 3.6 Å of the guest, by their x, y and z from it in Å. band is at the one k-point, and gives each image's distance of the guest from its start in Å, and its energy in eV. Of the other bands, an unfinished one was usually stopped as too high, so its top is no saddle, and one to no well ends under 0.05 eV below its top. band's_warnings are the program's own codes. estimated_change_at_a_relaxed_volume_eV comes from the pressures and the bulk modulus, and isn't included in any value.", "lab_check": "This missed its check. It rests on three loose measurements of Cu's activation energy, with a mark of 25% on average. The last probably includes the energy of solution, and our mean top over the element is 58% under it. We found no value that we could use for amorphous Ta–N, Ta–Si–N, Ti–Si–N, W–N or a carbide. In 32 scored cases in metallic glasses the same barrier was on average 53% off, and too low in all. So these single hops' barriers and rates shouldn't be taken for those of long-range diffusion. No solution energy was checked.", "known_errors": "Sites differ, so in nitrides and carbides a case's mean solution energy has a standard error of about 0.24 eV (34% of its typical size), and its mean barrier one of 0.23 eV (18%). In other hosts those are 0.16 eV (26%) and 0.18 eV (16%). A missed path leaves a barrier too high, and a missed site leaves a solution energy too high and usually its barrier too low. A settling of the glass that no run exposed counts as binding, and leaves a solution energy too low. The later rounds of the search lowered the first round's top by over 0.1 eV in 161 of 791 voids. In 5% of hops the motion across the top is chiefly the host's, so the barrier of the guest's own step may differ. In 15 cases, a search twice as hard from another seed moved 90 solution energies by a mean of 0.24 eV (31% of their mean size): 22 down and 14 up by over 0.1 eV, and at worst by 2.0. It moved 88 barriers by a mean of 0.29 eV (22% of their mean size): 22 down and 24 up by over 0.1 eV, and at worst by 2.5. It moved those 15 cases' mean barriers by a mean of 0.16 eV (12% of their mean size). Going from the one k-point to the mesh moved 1309 barriers of voids and vacancies by a mean of 0.05 eV (5% of their mean size), and a 3×3×3 mesh then moved 16 voids' barriers by a mean of 0.02 eV (1% of their mean size). VASP's r²SCAN, on the same structures, differed from 23 barriers by a mean of 0.005 eV (0.5% of their mean size). The test of a top's order left 13 voids' barriers unchanged, 12 of them in metallic glasses. Three more, in trial cells of nitrides, gave no comparison, as the repeat found a lower start. No larger cell was tried.", "the_host": {"cells": "3 periodic cells with no surface, chosen from four or five for a low energy and no strong Bragg peak, though so small a cell can be partly ordered or demixed. Learned potentials quenched them from the melt (NEP89, under 1 GPa, at about 9, 30 and 100 K/ps), with springs to keep hot anions from pairing. The learned PET-MAD-S 1.6 annealed each briefly and kept whichever of 750 or more local disturbances, swaps of unlike atoms among them, lowered it, and r²SCAN relaxed it to about zero stress. Such a glass can still settle further, and a deposited film can be more porous, less pure or crystalline.", "atoms_in_a_cell": {"N": 33, "Si": 22, "Ta": 55}, "in_r²SCAN_without_spin": {"density_g_cm3": 12.28, "one_cell's_rough_bulk_modulus_GPa": 220, "states_at_the_Fermi_level_per_eV_and_atom": 0.37, "mean_Bader_charges_e": {"Si": -0.85, "Ta": 1.37}}}, "over_the_voids": {"solution_energy_eV": {"count": 6, "mean": {"PBEsol": 0.64, "RPBE": 0.88}, "r²SCAN's_range": [0.12], "r²SCAN's_standard_error": 0.34, "methods'_agreement_beyond_0.05_eV": {"on_each_member's_sign": {"agree": 3, "disagree": 1, "too_close_to_tell": 2}, "on_each_pair's_order": {"agree": 12, "disagree": 1, "too_close_to_tell": 2}}}, "barrier_eV": {"count": 6, "mean": {"r²SCAN": 1.58, "PBEsol": 1.54, "RPBE": 1.42}, "r²SCAN's_range": [0.37, 2.76], "r²SCAN's_standard_error": 0.34, "methods'_agreement_beyond_0.05_eV": {"on_each_member's_sign": {"agree": 6, "disagree": 0}, "on_each_pair's_order": {"agree": 14, "disagree": 0, "too_close_to_tell": 1}}}, "top_over_the_element_eV": {"count": 6, "mean": {"r²SCAN": 2.48, "PBEsol": 2.17, "RPBE": 2.29}, "r²SCAN's_range": [1.61], "r²SCAN's_standard_error": 0.24, "methods'_agreement_beyond_0.05_eV": {"on_each_member's_sign": {"agree": 6, "disagree": 0}, "on_each_pair's_order": {"agree": 13, "disagree": 1, "too_close_to_tell": 1}}}}, "voids": [{"cell": 1, "solution_energy_eV": {"r²SCAN": 0.12, "PBEsol": -0.05, "RPBE": 0.19}, "barrier_eV": {"r²SCAN": 1.49, "PBEsol": 1.39, "RPBE": 1.34}, "top_over_the_element_eV": {"r²SCAN": 1.61, "PBEsol": 1.34, "RPBE": 1.52}, "end_over_start_eV": {"r²SCAN": 1.38, "PBEsol": 1.33, "RPBE": 1.28}, "log10_of_the_hop's_rate_per_s": {"100 °C": {"r²SCAN": -7.2, "PBEsol": -5.9, "RPBE": -5.2, "spread": 2.0}, "400 °C": {"r²SCAN": 2.0, "PBEsol": 2.8, "RPBE": 3.1, "spread": 1.1}}, "in_r²SCAN": {"start's_distance_from_the_void_Å": 0.5, "at_the_start": {"neighbours": {"Si": {"count": 2, "shortest_Å": 2.47, "mean_Å": 2.48}, "Ta": {"count": 4, "shortest_Å": 2.61, "mean_Å": 2.73}}, "charge_e": -0.68, "volume_Å³": 18.6, "moment_μB": 0.0, "atoms_near": "Si 1.26 1.22 1.74; Si -0.58 -0.67 -2.32; Ta -1.60 0.45 2.02; Ta 1.94 0.45 -1.76; Ta 0.83 -1.58 2.02; Si -1.49 -2.20 1.12; Ta -0.14 2.95 -0.02; Si 2.79 -1.14 0.16; N -1.71 2.19 -1.36; N 1.03 2.45 -1.76; N -1.69 2.52 1.39; Si -3.50 -0.29 0.22"}, "host_atoms_displaced_over_1_Å_at_the_start": {"Si": 1}, "rise_in_the_cell's_pressure_on_insertion_GPa": 1.82, "estimated_change_at_a_relaxed_volume_eV": {"solution_energy": -0.06, "barrier": -0.02}, "at_the_top": {"neighbours": {"Si": {"count": 3, "shortest_Å": 2.27, "mean_Å": 2.35}, "Ta": {"count": 5, "shortest_Å": 2.85, "mean_Å": 3.05}}, "charge_e": -0.62, "volume_Å³": 18.5, "moment_μB": 0.0, "atoms_near": "Si -0.57 1.32 -1.75; Si 1.57 -1.71 -0.11; Si -1.60 -0.14 1.86; Ta 0.82 0.19 2.73; Ta 1.20 -0.40 -2.67; Si -2.23 -1.97 0.44; Ta -2.35 -0.60 -1.87; Ta 1.93 2.25 -0.85; Si 2.85 0.64 0.99; Si 0.21 -2.29 2.31; Ta -0.33 -2.91 -1.50"}, "moving_most_across_the_top": "the guest", "at_the_end": {"neighbours": {"Si": {"count": 4, "shortest_Å": 2.28, "mean_Å": 2.42}, "Ta": {"count": 4, "shortest_Å": 2.77, "mean_Å": 2.92}}, "charge_e": -0.75, "volume_Å³": 18.3, "moment_μB": 0.0}, "jump_Å": 2.43, "neighbours_left_behind": 4, "other_atoms_that_moved_over_1_Å": [], "band": [[0.0, 0.0], [0.0, 0.15], [0.2, 0.17], [1.0, 0.87], [1.5, 1.15], [2.0, 1.37], [2.4, 1.32]], "other_bands'_tops_eV": ["1.76", "2.80 (unfinished)", "2.85 (unfinished)"], "moved_with_spin": false, "rise_in_the_cell's_pressure_from_start_to_top_GPa": 0.22}}, {"cell": 1, "took_the_site_of_a_host_atom": "Si", "solution_energy_eV": {"r²SCAN": 0.17, "PBEsol": 0.0, "RPBE": 0.24}, "barrier_eV": {"r²SCAN": 2.76, "PBEsol": 2.74, "RPBE": 2.48}, "top_over_the_element_eV": {"r²SCAN": 2.93, "PBEsol": 2.73, "RPBE": 2.72}, "end_over_start_eV": {"r²SCAN": 0.47, "PBEsol": 0.65, "RPBE": 0.51}, "log10_of_the_hop's_rate_per_s": {"100 °C": {"r²SCAN": -24.4, "PBEsol": -24.1, "RPBE": -20.6, "spread": 3.8}, "400 °C": {"r²SCAN": -7.5, "PBEsol": -7.3, "RPBE": -5.4, "spread": 2.1}}, "in_r²SCAN": {"start's_distance_from_the_void_Å": 2.3, "at_the_start": {"neighbours": {"Si": {"count": 1, "shortest_Å": 2.61, "mean_Å": 2.61}, "Ta": {"count": 6, "shortest_Å": 2.62, "mean_Å": 2.71}}, "charge_e": -0.83, "volume_Å³": 18.8, "moment_μB": 0.0, "atoms_near": "Si -1.25 -1.06 -2.03; Ta 0.15 2.61 -0.04; Ta 0.54 0.92 -2.39; Ta -1.39 1.09 1.95; Ta 1.93 0.81 1.81; Ta -0.17 -1.69 2.20; Si 1.97 -1.83 0.88; Ta -2.41 -1.50 0.29; N -1.04 -2.93 0.66; N -1.93 2.57 0.26; N -2.26 -0.92 2.27; N 1.77 2.50 -1.56; Si 3.51 0.29 -0.18"}, "host_atoms_displaced_over_1_Å_at_the_start": {"Si": 2}, "rise_in_the_cell's_pressure_on_insertion_GPa": 1.65, "estimated_change_at_a_relaxed_volume_eV": {"solution_energy": -0.05, "barrier": -0.07}, "at_the_top": {"neighbours": {"Si": {"count": 2, "shortest_Å": 2.39, "mean_Å": 2.55}, "Ta": {"count": 4, "shortest_Å": 2.6, "mean_Å": 2.67}}, "charge_e": -0.69, "volume_Å³": 19.3, "moment_μB": 0.0, "atoms_near": "Si -2.16 1.02 0.08; Ta 1.23 1.97 -1.18; Ta 1.61 -1.17 -1.70; Ta -0.85 -2.54 -0.35; Si 2.34 -0.49 1.27; Ta -1.94 -0.85 1.79; N -0.37 -2.10 1.92; Si 1.83 -2.70 0.53; N -0.38 2.53 -2.32; Ta 0.61 -0.78 3.34"}, "moving_most_across_the_top": "the guest", "at_the_end": {"neighbours": {"Si": {"count": 1, "shortest_Å": 2.73, "mean_Å": 2.73}, "Ta": {"count": 7, "shortest_Å": 2.56, "mean_Å": 2.82}}, "charge_e": -0.88, "volume_Å³": 19.0, "moment_μB": 0.0}, "jump_Å": 3.8, "neighbours_left_behind": 5, "other_atoms_that_moved_over_1_Å": ["Si 2.7", "Ta 1.9", "Si 1.3"], "band": [[0.0, 0.0], [0.2, 0.54], [1.6, 2.72], [2.7, 1.96], [2.9, 0.67], [2.7, -0.05], [2.7, 0.28], [2.8, 1.04], [2.6, 1.29], [3.0, 2.19], [3.8, 0.44]], "band's_warnings": ["neb_end_point"], "other_bands'_tops_eV": ["3.14", "2.56 (to no well)", "3.47 (unfinished)", "3.56 (unfinished)", "3.92 (unfinished)"], "moved_with_spin": false, "rise_in_the_cell's_pressure_from_start_to_top_GPa": 0.83}}, {"cell": 2, "doubts": ["Some of these results are doubtful; see the notes after them."], "solution_energy_eV": {"r²SCAN": 0.33, "PBEsol": -0.08, "RPBE": 0.38}, "barrier_eV": {"r²SCAN": 2.16, "PBEsol": 1.97, "RPBE": 1.87}, "top_over_the_element_eV": {"r²SCAN": 2.5, "PBEsol": 1.89, "RPBE": 2.24}, "end_over_start_eV": {"r²SCAN": 1.18, "PBEsol": 1.11, "RPBE": 0.96}, "log10_of_the_hop's_rate_per_s": {"100 °C": {"r²SCAN": -16.3, "PBEsol": -13.7, "RPBE": -12.4, "spread": 3.9}, "400 °C": {"r²SCAN": -3.1, "PBEsol": -1.6, "RPBE": -0.8, "spread": 2.3}}, "host_settled_by_eV": {"r²SCAN": 1.34}, "in_r²SCAN": {"start's_distance_from_the_void_Å": 0.5, "at_the_start": {"neighbours": {"Si": {"count": 2, "shortest_Å": 2.48, "mean_Å": 2.6}, "Ta": {"count": 5, "shortest_Å": 2.55, "mean_Å": 2.69}}, "charge_e": -0.49, "volume_Å³": 16.3, "moment_μB": 0.0, "atoms_near": "N 2.43 -0.08 -0.14; Si 0.25 1.99 -1.45; Ta -1.24 -1.95 -1.08; Ta -0.27 0.40 2.51; Ta 1.80 1.75 0.72; Ta 1.66 -1.32 -1.67; Si 0.20 -2.22 1.56; N -2.32 0.01 -1.48; N -0.11 2.29 1.59; Ta -2.99 -0.02 0.39; N -0.03 -1.54 -2.83; N -2.63 -1.97 0.65; N -2.29 0.19 2.45; Ta 2.65 -1.00 1.85; Ta -1.25 0.13 -3.18; N -2.64 2.13 0.49; Si -1.23 3.21 0.54"}, "host_atoms_displaced_over_1_Å_at_the_start": {"N": 1, "Si": 1, "Ta": 1}, "rise_in_the_cell's_pressure_on_insertion_GPa": 1.19, "estimated_change_at_a_relaxed_volume_eV": {"solution_energy": 0.0, "barrier": -0.02}, "at_the_top": {"neighbours": {"Si": {"count": 1, "shortest_Å": 2.34, "mean_Å": 2.34}, "Ta": {"count": 7, "shortest_Å": 2.72, "mean_Å": 2.93}}, "charge_e": -0.74, "volume_Å³": 19.3, "moment_μB": 0.0}, "moving_most_across_the_top": "the guest", "at_the_end": {"neighbours": {"Si": {"count": 1, "shortest_Å": 2.5, "mean_Å": 2.5}, "Ta": {"count": 7, "shortest_Å": 2.61, "mean_Å": 2.82}}, "charge_e": -0.99, "volume_Å³": 20.1, "moment_μB": 0.0}, "jump_Å": 2.21, "neighbours_left_behind": 4, "other_atoms_that_moved_over_1_Å": ["Si 2.0"], "band": [[0.0, 0.0], [0.1, 0.21], [0.1, 0.28], [0.2, 0.36], [0.2, 1.12], [0.4, 1.69], [0.8, 2.1], [1.1, 2.25], [1.6, 1.85], [2.0, 1.38], [2.2, 1.1]], "other_bands'_tops_eV": ["2.25", "2.43 (unfinished)", "2.50 (unfinished)", "2.50 (unfinished)", "3.20 (unfinished)", "3.35 (unfinished)"], "moved_with_spin": false, "rise_in_the_cell's_pressure_from_start_to_top_GPa": 0.62}, "notes_on_the_results": {"doubts": ["The host settled by 1.3 eV around this guest, so its cell is no longer quite the one that other guests met."]}}, {"cell": 2, "took_the_site_of_a_host_atom": "Si", "solution_energy_eV": {"r²SCAN": 0.93, "PBEsol": 0.69, "RPBE": 0.8}, "barrier_eV": {"r²SCAN": 1.52, "PBEsol": 1.34, "RPBE": 1.39}, "top_over_the_element_eV": {"r²SCAN": 2.46, "PBEsol": 2.03, "RPBE": 2.19}, "end_over_start_eV": {"r²SCAN": 0.71, "PBEsol": 0.82, "RPBE": 0.7}, "log10_of_the_hop's_rate_per_s": {"100 °C": {"r²SCAN": -7.7, "PBEsol": -5.3, "RPBE": -5.8, "spread": 2.4}, "400 °C": {"r²SCAN": 1.7, "PBEsol": 3.1, "RPBE": 2.8, "spread": 1.4}}, "in_r²SCAN": {"start's_distance_from_the_void_Å": 2.2, "at_the_start": {"neighbours": {"Si": {"count": 2, "shortest_Å": 2.46, "mean_Å": 2.53}, "Ta": {"count": 6, "shortest_Å": 2.73, "mean_Å": 2.82}}, "charge_e": -0.86, "volume_Å³": 19.6, "moment_μB": 0.0, "atoms_near": "Si 0.72 1.44 -1.85; Si -1.74 -0.05 1.94; Ta 1.78 -1.18 -1.71; Ta -1.37 -1.83 -1.55; Ta 0.48 0.74 2.68; Ta -2.67 0.96 -0.20; Ta 1.80 -1.80 1.33; Ta 0.01 2.89 0.18; Si -0.31 -1.75 2.73; N 1.36 2.49 1.66; N 2.35 -0.02 2.38; Si -2.81 -1.91 0.74; N -2.06 2.85 0.65"}, "host_atoms_displaced_over_1_Å_at_the_start": {"Si": 1}, "rise_in_the_cell's_pressure_on_insertion_GPa": 2.46, "estimated_change_at_a_relaxed_volume_eV": {"solution_energy": -0.13, "barrier": 0.01}, "at_the_top": {"neighbours": {"Si": {"count": 2, "shortest_Å": 2.57, "mean_Å": 2.63}, "Ta": {"count": 6, "shortest_Å": 2.69, "mean_Å": 2.85}}, "charge_e": -0.75, "volume_Å³": 19.8, "moment_μB": 0.0}, "moving_most_across_the_top": "Si, 2.7 Å from the guest", "at_the_end": {"neighbours": {"N": {"count": 2, "shortest_Å": 2.06, "mean_Å": 2.1}, "Ta": {"count": 5, "shortest_Å": 2.58, "mean_Å": 2.65}}, "charge_e": -0.06, "volume_Å³": 15.8, "moment_μB": 0.0}, "jump_Å": 3.05, "neighbours_left_behind": 6, "other_atoms_that_moved_over_1_Å": ["Si 2.8", "Ta 1.4", "Ta 1.4", "N 1.3", "N 1.3", "Si 1.3", "Ta 1.1"], "band": [[0.0, 0.0], [0.5, 0.88], [1.1], [1.6, 1.08], [1.6, 1.1], [1.8, 1.64], [2.2, 1.09], [2.7, 1.63], [3.0, 1.15], [3.1, 0.86], [3.0, 0.85]], "other_bands'_tops_eV": ["2.48", "2.49 (unfinished)", "4.14 (unfinished)"], "moved_with_spin": false, "rise_in_the_cell's_pressure_from_start_to_top_GPa": -0.07}}, {"cell": 3, "solution_energy_eV": {"r²SCAN": 1.74, "PBEsol": 1.32, "RPBE": 1.63}, "barrier_eV": {"r²SCAN": 0.37, "PBEsol": 0.57, "RPBE": 0.33}, "top_over_the_element_eV": {"r²SCAN": 2.11, "PBEsol": 1.89, "RPBE": 1.96}, "end_over_start_eV": {"r²SCAN": 0.2, "PBEsol": 0.49, "RPBE": 0.22}, "log10_of_the_hop's_rate_per_s": {"100 °C": {"r²SCAN": 7.9, "PBEsol": 5.3, "RPBE": 8.5, "spread": 3.2}, "400 °C": {"r²SCAN": 10.4, "PBEsol": 8.9, "RPBE": 10.7, "spread": 1.8}}, "in_r²SCAN": {"start's_distance_from_the_void_Å": 1.1, "at_the_start": {"neighbours": {"Si": {"count": 2, "shortest_Å": 2.51, "mean_Å": 2.62}, "Ta": {"count": 6, "shortest_Å": 2.56, "mean_Å": 2.79}}, "charge_e": -0.44, "volume_Å³": 16.6, "moment_μB": 0.0, "atoms_near": "N -2.45 -0.08 -0.10; Si 1.26 1.44 -1.63; Ta -1.48 1.94 -0.77; N -0.69 -2.40 0.64; Ta 0.89 -2.39 -0.80; Si 2.67 -0.55 -0.21; Ta 0.40 -1.54 2.25; Ta -0.37 -0.17 -2.77; Ta -0.74 1.08 2.52; N 1.27 0.35 2.56; Ta -2.39 -1.50 1.30; N -2.09 0.79 -2.32; N -1.51 -0.93 2.94; Si -1.53 -2.37 -2.23"}, "host_atoms_displaced_over_1_Å_at_the_start": {"N": 1, "Si": 2}, "rise_in_the_cell's_pressure_on_insertion_GPa": 2.01, "estimated_change_at_a_relaxed_volume_eV": {"solution_energy": -0.09, "barrier": -0.14}, "at_the_top": {"neighbours": {"Si": {"count": 1, "shortest_Å": 2.53, "mean_Å": 2.53}, "Ta": {"count": 5, "shortest_Å": 2.47, "mean_Å": 2.7}}, "charge_e": -0.76, "volume_Å³": 18.7, "moment_μB": 0.0, "atoms_near": "Ta -1.64 0.34 -1.81; Ta -0.59 -0.50 2.39; Si 1.10 -0.35 -2.25; Ta 2.02 0.75 1.36; Ta 1.23 2.01 -1.23; N 1.39 -1.22 2.02; N -2.55 -1.47 -0.84; Si -2.38 1.26 1.48; Ta -0.34 3.11 1.15; Si 2.47 -2.08 -0.84; Ta 0.47 -3.06 1.42; N 1.78 2.85 0.62; Si -1.05 2.95 -1.44; N -1.47 -2.37 2.21"}, "moving_most_across_the_top": "the guest", "at_the_end": {"neighbours": {"Si": {"count": 1, "shortest_Å": 2.44, "mean_Å": 2.44}, "Ta": {"count": 5, "shortest_Å": 2.49, "mean_Å": 2.58}}, "charge_e": -0.92, "volume_Å³": 18.6, "moment_μB": 0.0}, "jump_Å": 2.51, "neighbours_left_behind": 6, "other_atoms_that_moved_over_1_Å": [], "band": [[0.0, 0.0], [0.5, 0.16], [1.0, 0.22], [1.2, 0.24], [1.7, 0.5], [2.1, 0.38], [2.5, 0.31]], "other_bands'_tops_eV": ["0.50", "0.59", "0.59", "1.54", "1.65 (unfinished)", "1.99 (unfinished)"], "moved_with_spin": false, "rise_in_the_cell's_pressure_from_start_to_top_GPa": 1.2}}, {"cell": 3, "took_the_site_of_a_host_atom": "Si", "solution_energy_eV": {"PBEsol": 1.93, "RPBE": 2.02}, "barrier_eV": {"PBEsol": 1.23, "RPBE": 1.09}, "top_over_the_element_eV": {"PBEsol": 3.16, "RPBE": 3.11}, "end_over_start_eV": {"PBEsol": -0.22, "RPBE": -0.17}, "log10_of_the_hop's_rate_per_s": {"100 °C": {"r²SCAN": -3.3, "PBEsol": -3.7, "RPBE": -1.9, "spread": 1.8}, "400 °C": {"r²SCAN": 4.2, "PBEsol": 4.0, "RPBE": 5.0, "spread": 1.0}}, "in_r²SCAN": {"start's_distance_from_the_void_Å": 1.7, "at_the_start": {"neighbours": {"Si": {"count": 2, "shortest_Å": 2.37, "mean_Å": 2.45}, "Ta": {"count": 6, "shortest_Å": 2.54, "mean_Å": 2.91}}, "charge_e": null, "moment_μB": 0.0}, "host_atoms_displaced_over_1_Å_at_the_start": {"Si": 1}, "rise_in_the_cell's_pressure_on_insertion_GPa": 2.4, "estimated_change_at_a_relaxed_volume_eV": {"solution_energy": -0.13, "barrier": -0.17}, "at_the_top": {"neighbours": {"Si": {"count": 3, "shortest_Å": 2.37, "mean_Å": 2.46}, "Ta": {"count": 4, "shortest_Å": 2.43, "mean_Å": 2.68}}, "charge_e": -0.8, "volume_Å³": 18.4, "moment_μB": 0.0, "atoms_near": "Si -0.33 -1.24 1.99; Ta 0.54 1.99 -1.28; Si -1.70 1.73 0.61; Si -2.36 -0.64 -0.55; Ta -0.47 -2.50 -0.25; Ta 2.29 -1.20 -1.00; N 2.46 -0.73 1.13; Ta 2.64 1.26 0.51; N 2.49 1.04 -1.66; N -1.20 3.09 -0.54; N -1.01 2.42 2.13; N 1.61 -3.10 -0.37"}, "moving_most_across_the_top": "the guest", "at_the_end": {"neighbours": {"Si": {"count": 2, "shortest_Å": 2.41, "mean_Å": 2.43}, "Ta": {"count": 5, "shortest_Å": 2.51, "mean_Å": 2.63}}, "charge_e": -0.92, "volume_Å³": 17.5, "moment_μB": 0.0}, "jump_Å": 2.93, "neighbours_left_behind": 5, "other_atoms_that_moved_over_1_Å": ["Si 2.0", "Si 1.1", "Si 1.1"], "band": [[0.0, 0.0], [0.2, 0.22], [0.4, 0.66], [0.8, 1.05], [1.1, 1.21], [1.6, 1.04], [2.1, 0.73], [2.7, 0.27], [2.9, 0.08], [2.9, -0.05], [2.9, -0.14]], "other_bands'_tops_eV": ["1.21", "1.40", "1.40", "1.39 (unfinished)", "1.45 (unfinished)"], "moved_with_spin": false, "rise_in_the_cell's_pressure_from_start_to_top_GPa": 1.28}}], "run_times": ["a search for paths on the learned potential PET-MAD-S 1.6 (111 atoms): 4,516 s on 16 vCPUs (Intel Xeon).", "r²SCAN relaxations and elastic bands in our DFT code, for a guest in a void, 16 runs (111 atoms): 24 to 137 s each on one H100.", "searches for saddles and their ends with a learned potential, and not DFT, 7 runs (111 atoms): 33 to 142 s each on one shared H100.", "a search for paths on the learned potential PET-MAD-S 1.6, 3 runs (111 atoms): 1,495 to 2,127 s each on 4 vCPUs (AMD EPYC, Intel Xeon).", "searches for lower electronic states, and single points in r²SCAN, PBEsol and RPBE, in our DFT code, 7 runs (110 to 111 atoms): 41 to 116 s each on one H100.", "r²SCAN relaxation of an element's crystal in our DFT code (2 atoms): 7 s on 8 vCPUs (AMD EPYC).", "PBEsol relaxation of an element's crystal in our DFT code (2 atoms): 6 s on 8 vCPUs (AMD EPYC).", "RPBE relaxation of an element's crystal in our DFT code (2 atoms): 7 s on 8 vCPUs (AMD EPYC).", "searches for lower electronic states, and single points in r²SCAN, PBEsol and RPBE, in our DFT code, 3 runs (110 atoms): 40 to 50 s each on one H200."]}